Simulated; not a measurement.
{"fragment": "CCC", "formula": "C3", "face": "RuAl(100)", "about": "Part of a survey of atoms and small clusters of C, B, Si and P, some with N or O, which a precursor or co-reactant might leave in the thermal atomic layer deposition of RuAl on itself. The slab was cut from the crystal at rev-vdW-DF2's lattice (a = 2.993 Å), and is 8.8 Å thick, with its lowest 57% of atoms held and Al outermost. In rev-vdW-DF2 it had the lowest surface energy of 8 endings of 5 low-index faces that aren't polar, each in its smallest cell, at chemical potentials midway between those of the film's equilibria with its two neighbouring solids. In rev-vdW-DF2's tests of this slab with Cl, CO and an adatom, a finer k-mesh than the energies' moved an energy of adsorption by up to 0.02 eV (0.9%), a wider cell (where the site was the same) by 0.02 eV (0.9%), and more held layers by 0.02 eV (1.2%), where the percentages are of those energies' mean size.", "method": "Plane-wave PAW DFT. rev-vdW-DF2 made the structures and vibrations, from starts that learned potentials proposed, and r²SCAN+rVV10, optB88-vdW and RPBE are single points on those structures. optB88-vdW is close kin to rev-vdW-DF2, so their agreement shows little, and RPBE has no dispersion, so it binds large fragments too weakly. A star marks what is adsorbed. Each fragment is alone in its cell on a clean face, where a film that grows is crowded and rough. Energies are electronic, with no zero-point energy unless they say so. The slab is Al48Ru36, with its lowest 48 atoms held, in a cell of 1.07 nm² by 22.5 Å, with a dipole correction. Its k-mesh is 2×2 shifted for structures and 3×3 for energies, which are extrapolated from a Gaussian smearing of 0.2 eV. Each energy had a search for lower electronic states. rev-vdW-DF2's also tested for a magnet, and the other methods have spin only where it found one. Free molecules and solids were relaxed in rev-vdW-DF2 too, in cells and meshes of their own, and each method has one cutoff for them and the slab. Atoms count as bonded within 1.22 times the sum of their covalent radii plus 0.1 Å, and hollows of different stacking aren't told apart. Wavenumbers are with the slab held still, so by the reduced mass the stretch of a bond to one of its atoms is too low, by up to about half where that atom is much the lighter.", "search": "The learned potential PET-MAD relaxed 112 starts, which were made by docking it at random sites. It then tried 64 changes to the lowest. Another learned potential relaxed 144 more starts. DFT relaxed 4 of the proposed structures.", "known_errors": ["Against 9 binding energies of H, O and small molecules on Ru, Rh and Ir, derived from measurements, the mean absolute error was 0.33 eV (29% of the mean size) in rev-vdW-DF2, 0.49 (43%) in r²SCAN+rVV10, 0.33 (29%) in optB88-vdW and 0.29 (25%) in RPBE. In rev-vdW-DF2, all of them were too strong. RPBE's error is mostly that of NH₃ and two alkanes, which it binds too weakly or not at all. In rev-vdW-DF2, 7 differences between them of over 0.2 eV (0.61 on average) were 25% off, and 100% had the right sign. So rev-vdW-DF2 missed our pass mark (0.2 eV and 25%, with differences under 50% off and 85% right in sign). Trends between faces are barely tested. No measured case had a halogen, a precursor or a large ligand, or was on Mo or a compound.", "No measured case had B, Si, P, a bare cluster or a C–C scission, and the error in an energy of formation grows with each atom.", "A random 75 early fragments were searched again, about three times as hard and from another seed. In rev-vdW-DF2 that found a state over 0.1 eV lower (3% of a mean formation energy) in 6 of them, by at most 0.8 eV. The larger ones among them had had about 50 to 65 starts on PET-MAD, where later ones have 112."], "formation_energy_eV": {"reaction": "3 CH4(g) → CCC* + 6 H2(g)", "rev-vdW-DF2": 6.39, "r²SCAN+rVV10": 7.14, "optB88-vdW": 6.22, "RPBE": 7.03, "range": "0.92 eV, 14% of their mean size (0.92 eV without RPBE)", "signs": "agree"}, "formation_energy_per_atom_eV": {"rev-vdW-DF2": 2.13, "r²SCAN+rVV10": 2.38, "optB88-vdW": 2.07, "RPBE": 2.34}, "in_rev-vdW-DF2": {"bonded": "C to 2 Al (×3)", "bonds_to_the_slab_Å": {"C1–Al(s)": [1.96, 1.96], "C2–Al(s)": [2.34, 2.34], "C3–Al(s)": [2.17, 2.17]}, "own_bonds_Å": {"C1–C2": 1.36, "C2–C3": 1.3}, "bader_charge_e": -2.69, "bader_charges_e": {"C1": -1.26, "C2": -0.72, "C3": -0.71}, "work_function_eV": {"clean": 3.36, "with_it": 4.28}, "largest_move_of_a_slab_atom_Å": 0.21, "wavenumbers_cm-1": "147 206 319 359 411 475 630 1122 1679", "poses_and_their_eV_above_it_on_the_structures_mesh": [["C to 2 Al (×3)", 0.0], ["C to 2 Al (×2); C to 1 Ru", 0.06], ["C to 2 Al and 1 Ru (×2); C to 2 Al", 0.31]], "structure_Å": "C1 0.00 0.00 1.20; C2 -0.71 -1.07 1.64; C3 -1.43 -2.14 1.81; Al(s) -0.84 1.43 0.14; Al(s) 1.64 -0.23 0.14; Al(s) -2.51 -1.25 0.16; Al(s) -0.18 -2.80 0.16"}, "run_times": ["a search for a fragment's poses with the learned potential PET-MAD (87 atoms): 253 s on 16 vCPUs (AMD EPYC).", "relaxations with a learned potential, and not DFT (87 atoms): 17 s on one shared H100.", "rev-vdW-DF2 relaxation of a slab, 5 runs (84 to 87 atoms): 28 to 148 s each on 16 vCPUs (AMD EPYC, Intel Xeon).", "rev-vdW-DF2 single point on a slab, with a search for lower electronic states, 4 runs (84 to 87 atoms): 15 to 244 s each on 16 vCPUs (AMD EPYC, Intel Xeon).", "r²SCAN+rVV10 single point on a slab, with a search for lower electronic states, 2 runs (84 to 87 atoms): 132 to 175 s each on 16 vCPUs (AMD EPYC, Intel Xeon).", "optB88-vdW single point on a slab, with a search for lower electronic states, 2 runs (84 to 87 atoms): 25 to 40 s each on 16 vCPUs (AMD EPYC).", "RPBE single point on a slab, with a search for lower electronic states, 2 runs (84 to 87 atoms): 26 s each on 16 vCPUs (AMD EPYC).", "rev-vdW-DF2 force constants of an adsorbate by finite differences in the DFT code (87 atoms): 525 s on 16 vCPUs (Intel Xeon)."]}